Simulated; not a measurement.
{"formula": "PrN", "space_group": "Fm-3m", "property": "Seebeck coefficient against doping and temperature", "of": {"carriers": "holes"}, "method": {"name": "Boltzmann equation at a constant relaxation time, on r²SCAN's bands with spin–orbit coupling", "program": "VASP 6.6.1 and BoltzTraP2 26.3.1", "known_error": "In our tests on six undoped semimetals at 300 K, it had the wrong sign in four, and missed the measured coefficients by 9 to 177 μV/K. In later tests with our DFT code on ScAs and WSi₂, whose bands overlap by over 1 eV, it had the right signs, and missed their small coefficients by up to 7 μV/K. In our tests on 18 doped crystals with gaps under 1 eV in r²SCAN, it missed 76 measured coefficients by 24 μV/K in the median, and nine in ten by under 100."}, "notes": ["The bands are VASP's, with its own PAW files, since our DFT code can't give spin–orbit coupling with the PAW files that we made to hold 4f in the core. So their gap without the coupling can differ from the ground state's.", "BoltzTraP2 interpolated the bands from 209 k-points that symmetry leaves distinct, and misses further points near the edges by about 1 meV.", "The undoped values hang on the gap, and the coefficient above all on the assumption that electrons and holes have the same relaxation time.", "Each mass is that of one parabolic band with as many holes and the same conductivity or Seebeck coefficient. Those are of the holes alone, and count the undoped crystal's own among them.", "While one sign of carrier conducts, the coefficient depends on how the relaxation time changes with energy, and not on its length. The second set of values has scattering in proportion to the density of states, which in doped crystals missed measurements by more, nearly always falling short, and sometimes had the wrong sign.", "Doping only moves the Fermi level in the static crystal's bands, which is crude at 10²¹ per cm³. Phonon drag and polarons are left out, and whether the crystal can be so doped or so heated isn't calculated.", "The remaining notes are on the crystal's structure and ground state.", "Pr is calculated as trivalent, with its 4f electrons held in the core, so their moment and levels are left out. Its PAW file is pslibrary's, regenerated with an added f projector that was set by agreement with VASP."], "caution": "Some of these results are doubtful; see the notes after them.", "values": {"net_doping_per_cm3": [1e+18, 1e+19, 1e+20, 1e+21], "seebeck_coefficient_microvolt_per_K": {"300 K": [-47, 169, 161, 70], "600 K": [-39, -1, 203, 131], "900 K": [-25, -12, 113, 175]}, "seebeck_coefficient_with_scattering_by_density_of_states_microvolt_per_K": {"300 K": [-124, -55, 28, 25], "600 K": [-96, -100, -63, 40], "900 K": [-86, -88, -93, 17]}, "conductivity_over_relaxation_time_1e18_per_ohm_m_s": {"300 K": [1.1, 1.3, 7.7, 60], "600 K": [5.2, 5.0, 7.8, 56], "900 K": [12, 12, 12, 52]}, "undoped_seebeck_coefficient_microvolt_per_K": {"300 K": -76, "600 K": -43, "900 K": -26}, "undoped_seebeck_coefficient_with_scattering_by_density_of_states_microvolt_per_K": {"300 K": -124, "600 K": -96, "900 K": -86}, "undoped_conductivity_over_relaxation_time_1e18_per_ohm_m_s": {"300 K": 1.1, "600 K": 5.2, "900 K": 12}, "undoped_carriers_of_each_sign_per_cm3": {"300 K": 2.8e+18, "600 K": 2e+19, "900 K": 5.8e+19}, "fermi_level_below_the_valence_band_top_eV": {"300 K": [-0.04, -0.01, 0.07, 0.21], "600 K": [-0.08, -0.06, 0.02, 0.19], "900 K": [-0.11, -0.1, -0.05, 0.15]}, "conductivity_mass_in_electron_masses": {"300 K": [0.27, 0.28, 0.37, 0.47], "600 K": [0.4, 0.4, 0.42, 0.5], "900 K": [0.48, 0.48, 0.49, 0.54]}, "seebeck_mass_in_electron_masses": {"300 K": [0.91, 0.98, 1.5, 2.4], "600 K": [1.8, 1.8, 1.9, 2.5], "900 K": [2.3, 2.3, 2.4, 2.7]}, "highest_power_factor_over_relaxation_time_1e10_W_per_m_K2_s": {"300 K": 30, "600 K": 96, "900 K": 160}, "doping_at_that_power_factor_per_cm3": {"300 K": 1e+21, "600 K": 1e+21, "900 K": 1e+21}, "seebeck_coefficient_at_that_power_factor_microvolt_per_K": {"300 K": 71, "600 K": 131, "900 K": 175}, "with_a_coefficient_of_at_least_100_microvolt_per_K": {"highest_power_factor_over_relaxation_time_1e10_W_per_m_K2_s": {"300 K": 28}, "doping_at_that_power_factor_per_cm3": {"300 K": 4e+20}, "seebeck_coefficient_at_that_power_factor_microvolt_per_K": {"300 K": 100}}, "gap_of_these_bands_eV": 0.05}, "structure": {"cell": {"a": 5.216}, "sites": [["Pr", "4a", 0, 0, 0], ["N", "4b", 0.5, 0.5, 0.5]], "relaxed_in": "r²SCAN", "starting_structure": "a measured one from the Crystallography Open Database"}, "ground_state": {"method": "r²SCAN", "program": "our DFT code", "energy_above_hull_meV_per_atom": 0, "magnetic_order_without_4f_moments": "none"}, "notes_on_the_results": {"notes": ["The undoped crystal's own electrons and holes change the coefficient by 10 μV/K or more up to 10¹⁹ per cm³ at 300 K, up to 10²⁰ at 600 K and up to 10²⁰ at 900 K, and the second set's often at heavier doping and lower temperature too. Those values, of which some even have their sign reversed, hang on the gap, and on giving electrons and holes the same relaxation time. r²SCAN usually makes a gap too narrow. In our DFT code and without spin–orbit coupling, HSE06 gives these bands a gap of 0.54 eV.", "The bands have a gap of 0.05 eV, against a gap of 0.14 eV without spin–orbit coupling. A narrow gap or an overlap can change much with the method, and these results with it. The 4f electrons of Pr are held in the core. That leaves out their moments, which would scatter the carriers, and their levels, which may lie in the gap and trap them.", "Within 0.3 eV of their top, the valence bands have maxima at X (3 valleys), at Γ (one valley, shared by 2 bands, 0.05 eV lower), at X (3 valleys, 0.10 eV lower) and at Γ (one valley, 0.17 eV lower). Valleys with a barrier of under 15 meV between them count as one.", "The highest power factor is sought among the dopings of 10¹⁷ to 10²¹ per cm³ that give the coefficient the carriers' own sign, and leave the Fermi level within 0.5 eV of the gap. At 600 and 900 K it is still rising at one of those limits. At 300 K its coefficient is under 100 μV/K in size, so the carriers' own conduction of heat would leave a poor thermoelectric.", "The remaining notes are on the crystal's structure and ground state.", "In r²SCAN, a gap as narrow as this crystal's is often half the real one, or less."]}, "run_times": {"this_property": ["VASP, r²SCAN single point, 2 runs (2 atoms): 10 s (5×5×5 k-mesh, light settings) and 21 s (8×8×8 k-mesh) on 4 vCPUs (AMD EPYC).", "VASP, r²SCAN single point with band energies (2 atoms, 8×8×8 k-mesh, bands at 169 k-points): 94 s on 4 vCPUs (AMD EPYC).", "VASP, r²SCAN+SOC single point with band energies, 4 runs (2 atoms, 8×8×8 k-mesh): from 84 s (bands at 44 k-points) to 2.1 min (bands at 74 k-points) on 4 vCPUs (AMD EPYC), summing to 7.5 min.", "BoltzTraP2, band interpolation and Boltzmann transport (2 atoms, 4 bands, 209 irreducible k-points): 23 s on 4 vCPUs (Intel Xeon).", "BoltzTraP2, band interpolation and search for valleys (2 atoms, 4 bands, 209 irreducible k-points): 36 s on 4 vCPUs (Intel Xeon).", "Together these used 42 vCPU-minutes."]}}